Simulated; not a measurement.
{"formula": "K2ThTeO6", "space_group": "Fm-3m", "property": "lattice thermal conductivity", "of": {"temperature_K": 300}, "method": {"name": "the phonons' Boltzmann equation with three-phonon, four-phonon and isotope scattering, and wave-like tunnelling between branches, on forces from r²SCAN", "program": "Our DFT code, phono3py 4.13 and FourPhonon 1.3, with our own scripts for the force constants", "known_error": "In our test of r²SCAN near 300 K on 44 crystals that are bonded in three dimensions, it lay typically 13% above single crystals' measured values and 50% above polycrystals', and one in ten was off by a factor of 2."}, "notes": ["The crystal is taken as perfectly ordered, and any mixing of its elements on one kind of site, as in a solid solution, would usually lower the conductivity, and greatly if their masses differ widely.", "The conductivity is a mean over directions, for the perfect lattice as it is at 0 K, whether or not that survives to this temperature.", "The force constants were fitted to the forces in 52 randomly displaced supercells, with Born charges found by perturbation theory in our DFT code with r²SCAN.", "The strongest bonds set the cubic forces' share, which says little of a loosely held atom.", "The carriers' medians are weighted by the heat that each mode carries, and that of the free path needn't be the product of the other two. These medians follow whichever modes still carry the heat, so more scattering can raise them.", "Branches are counted from the lowest at each wavevector.", "The phonons' mesh has 729 wavevectors, and a listed mode's share of the heat is that of all its equivalent wavevectors together. The modes nearest Γ also stand for the longer waves that the mesh misses, so their shares, and those of the lowest frequencies, depend on the mesh. The four-phonon rates are sampled at random, so the lifetime and share of a mode that is scattered mostly that way can be far off.", "Tunnelling between branches is in the conductivity, and is left out of the shares of the heat and of the medians.", "Wavevectors q are in the reciprocal axes of the conventional cell.", "The vibrations are calculated without spin–orbit coupling, which can shift them with such heavy atoms.", "The remaining notes are on the crystal's structure and ground state.", "The gap in r²SCAN is typically 20 to 30% too narrow, by our tests."], "values": {"conductivity_W_per_m_K": 6.2, "isotopically_pure_conductivity_W_per_m_K": 6.2, "conductivity_in_100_nm_grains_W_per_m_K": 4.8, "frequency_below_which_heat_is_carried_in_100_nm_grains_cm-1": {"50%": 91, "90%": 175}, "percent_of_heat_by_the_lowest_three_branches_in_100_nm_grains": 62, "lattice_thermal_diffusivity_mm2_per_s": 2.8, "isochoric_heat_capacity_MJ_per_m3_K": 2.25, "heat_carriers": {"median_free_path_nm": 19, "median_speed_km_per_s": 2.9, "median_lifetime_ps": 7.0, "percent_of_heat_capacity_that_carries_half_the_heat": 2.4}, "frequency_below_which_heat_is_carried_cm-1": {"50%": 84, "90%": 168}, "percent_of_heat_by_frequency_cm-1": {"0 to 40": 12, "40 to 60": 17, "60 to 80": 18, "80 to 100": 20, "100 to 120": 11, "120 to 140": 4, "140 to 160": 6, "160 to 180": 6, "180 to 200": 3, "over 200": 5}, "percent_of_heat_by_branch": {"1": 25, "2": 24, "3": 19, "4": 8, "5": 1, "6": 1, "7 to 30": 21}, "modes_that_carry_the_most_heat": [{"branch": 3, "at": "q = (1/9, 1/9, 1/9)", "equivalent_wavevectors": 8, "frequency_cm-1": 45, "speed_km_per_s": 5.8, "lifetime_ps": 16, "percent_of_heat": 5.0}, {"branch": 1, "at": "q = (1/9, 1/9, 1/9)", "equivalent_wavevectors": 8, "frequency_cm-1": 31, "speed_km_per_s": 4.0, "lifetime_ps": 29, "percent_of_heat": 4.2}, {"branch": 2, "at": "q = (1/9, 1/9, 1/9)", "equivalent_wavevectors": 8, "frequency_cm-1": 31, "speed_km_per_s": 4.0, "lifetime_ps": 29, "percent_of_heat": 4.2}, {"branch": 3, "at": "q = (2/9, 0, 0)", "equivalent_wavevectors": 6, "frequency_cm-1": 61, "speed_km_per_s": 6.4, "lifetime_ps": 15, "percent_of_heat": 3.9}, {"branch": 3, "at": "q = (2/9, 2/9, 0)", "equivalent_wavevectors": 12, "frequency_cm-1": 76, "speed_km_per_s": 5.6, "lifetime_ps": 11, "percent_of_heat": 3.5}, {"branch": 2, "at": "q = (1/3, 1/9, 1/9)", "equivalent_wavevectors": 24, "frequency_cm-1": 50, "speed_km_per_s": 3.7, "lifetime_ps": 12, "percent_of_heat": 3.2}, {"branch": 4, "at": "q = (1/3, 1/9, 1/9)", "equivalent_wavevectors": 24, "frequency_cm-1": 91, "speed_km_per_s": 5.2, "lifetime_ps": 5.2, "percent_of_heat": 2.8}, {"branch": 2, "at": "q = (2/9, 2/9, 0)", "equivalent_wavevectors": 12, "frequency_cm-1": 54, "speed_km_per_s": 3.9, "lifetime_ps": 15, "percent_of_heat": 2.4}], "heat_capacity_weighted_anharmonic_linewidth_percent_of_frequency": 1.7, "cubic_forces_at_classical_thermal_displacements_percent_of_harmonic": 14, "four_phonon_percent_of_heat_carrying_phonons_scattering": 22, "tunnelling_percent_of_conductivity": 6}, "structure": {"cell": {"a": 8.437}, "sites": [["K", "8c", 0.25, 0.25, 0.25], ["Th", "4a", 0, 0, 0], ["Te", "4b", 0.5, 0.5, 0.5], ["O", "24e", 0.2709, 0, 0]], "relaxed_in": "r²SCAN", "starting_structure": "a calculated one from the Alexandria database"}, "ground_state": {"method": "r²SCAN", "program": "our DFT code", "energy_above_hull_meV_per_atom": 0, "magnetic_order": "none"}, "repeats": [{"of": "the phonons' Boltzmann equation", "report": ["Lattice thermal conductivity at 300 K: 6.36 W/(m K), as a mean over directions. phono3py solved the phonons' Boltzmann equation with three-phonon and isotope scattering, and FourPhonon's rates of four-phonon scattering. The force constants were fitted to the forces of VASP's r²SCAN in 52 randomly displaced supercells, with Born charges found by perturbation theory in our DFT code with r²SCAN. VASP repeated the displaced supercells, on our DFT code's structure, and its restoring forces differ by 1.4%. The whole fit was made again, to its forces alone.", "The heat capacity is 2.25 MJ/(m³ K). In displacements as large as classical thermal motion's, the cubic forces are 14% of the harmonic ones. The strongest bonds set that figure, which says little of a loosely held atom. Over all the modes, most of which carry little heat, the phonons' widths are on average 1.7% of their frequencies. Four-phonon collisions make 20% of the scattering of those that carry the heat.", "Half of the heat is carried by phonons below 84 cm⁻¹, and nine tenths below 170, in a spectrum that reaches 797 and whose widest gap runs from 433 to 556. Half is carried by free paths of over 20 nm, in modes that hold 2.3% of the heat capacity. Half is carried by phonons that are faster than 2.9 km/s, and half by those that live longer than 7.1 ps. These medians follow whichever modes still carry the heat, so more scattering can raise them.", "It would be 38% higher without four-phonon scattering, the same with one isotope of each element, and 2% higher by relaxation times. Tunnelling between modes gives 6% of it, or 0.36 W/(m K), which is left out of the shares of the heat above. Our own correction for the longest sound waves, which phono3py's mesh samples poorly, gives 10% of it. In grains of 100 nm, whose walls scatter every phonon, it is 4.91 W/(m K), or 77% as much. That includes 0.34 W/(m K) of tunnelling, which was calculated again with the walls' scattering added to the modes' widths. Tunnelling isn't calculated again for the mean values without four-phonon scattering and with one isotope of each element, but is held at 0.36 W/(m K).", "Any Born charges are our DFT code's, and the same programs solved the Boltzmann equation for both."], "run_times": {"this_calculation": ["phono3py and FourPhonon, phonon Boltzmann transport with three-phonon scattering and randomly sampled four-phonon processes, after a fit of force constants to given forces (10 atoms, 729 three-phonon q-points): 45 s on 16 vCPUs (AMD EPYC)."]}}], "notes_on_the_results": {"notes": ["The conductivity would be 38% higher without four-phonon scattering, and 2% higher in the relaxation-time approximation.", "Our own correction for the longest sound waves, which phono3py's mesh samples poorly, gives 10% of the conductivity.", "The grains' walls are taken to scatter every phonon. The conductivity in grains includes 0.34 W/(m K) of tunnelling, which was calculated again with the walls' scattering added to the modes' widths.", "Tunnelling isn't calculated again for the mean values without four-phonon scattering and with one isotope of each element, but is held at 0.35 W/(m K).", "By the fitted force constants, the lowest optical mode at Γ is 82 cm⁻¹, with 100% of its kinetic energy on O; and the lowest mode of the waves that double the cell, at X, is 76 cm⁻¹, moving the atoms mostly across the wavevector, with 61% of its kinetic energy on Th, 20% on Te and 12% on O. A mode can be low because its atoms are heavy, so these shares needn't show which atom is held most loosely.", "A separate calculation of its harmonic spectrum, by frozen waves, found no imaginary mode at its own wavevectors."]}, "run_times": {"this_property": ["Our DFT code, r²SCAN single point, 46 runs: from 8 s (30 atoms, 4 k-points) to 37 s (40 atoms, 2×2×2 k-mesh) on 4 vCPUs, summing to 14 min.", "Our DFT code, r²SCAN single point, 10 runs (50 atoms): from 6 s to 10 s (both of those: 2×2×2 k-mesh) on 16 vCPUs (AMD EPYC), summing to 75 s.", "Our DFT code, r²SCAN DFPT permittivity and Born charges with their ground state (10 atoms, 4×4×4 k-mesh, further k-points of its own for the field's response): 26 s on 4 vCPUs (Intel Xeon).", "phono3py and FourPhonon, phonon Boltzmann transport with three-phonon scattering and randomly sampled four-phonon processes, after a fit of force constants to given forces (10 atoms, 729 three-phonon q-points): 46 s on 16 vCPUs (AMD EPYC)."]}}